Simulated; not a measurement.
{"material": "Sn(100) on HfC(110) (rock salt structure)", "family": "metal films on conducting carbides and nitrides", "design": {"metal": "Sn(100)", "substrate": "HfC(110)"}, "interface": "Sn(100) on HfC(110) (rock salt structure)", "metal_structure": "β-tin", "model": "A clean film on a clean face, at 0 K. It is strained to a common cell with at least six of its atoms to a layer, and never to a smaller one or a multiple of that, even where the two lattices match, so it usually meets the face at many different sites. The work of adhesion is the work to part them, or twice the metal's surface energy if that is less. The contact angle follows from it by the Young–Dupré equation.", "method": "r²SCAN+rVV10 with PAW, in the DFT code. The learned potential PET-MAD searched for the face's reconstruction and the film's placing, and DFT relaxed the lowest that it found, with the ceramic's lower half held and the film's outer layers rigid. There is no dipole correction. The film was laid on two reconstructions. The first is from a search of the face's smallest cell, and the second is the lowest that fits this cell from further searches, of larger cells too. The work is counted from the more stable interface, which is the first, to the lower of the two bare slabs and of the two free films. The structures, the distances and the work before the sides relax are that interface's. The ceramic's surface energy is that of the lowest reconstruction that PET-MAD found in short searches of the face's smallest cell and of larger ones, by r²SCAN+rVV10, with its own PAW datasets and a smooth cutoff centred on 390 eV. It was relaxed on the slab's top, and the underside's share was taken off, so that the value is for a slab with it on both faces. A longer search might lower it. Each material's crystal, the ceramic's surface energy and the metal's were calculated once beforehand, and aren't among this design's timed runs. The crystals are from the DFT code, and a surface energy whose method isn't given above is from the DFT code.", "check_against_measurements": {"summary": "The work of adhesion was compared with published wetting, mostly read at second hand (Samsonov 1980, Xiao 1996, Nicholas 1998, Frage 2002, and others). Nearly all is of liquid drops, whose works were divided by 0.78, the median ratio of the liquids' measured tensions to the calculated surface energies. Only six pairs on these crystals were scored, too few for a verdict. Changes between Ag, Cu, Co and Ni on TiN were 0.89 J/m² off, against 1.68 for predicting none. The one change of substrate was 2.7 J/m² off, against a single doubtful angle for Co on ZrN, so the least change is supported only for a change of metal. On TiN and TiC, Ag, Cu, Co and Sn came out 0.5 to 1.2 J/m² too high. Pairs that reacted in the laboratory or were disputed were left out, though some are allowed here, such as Co on TiC. The angle was not scored, and the height is unchecked. Those six are all on the rock salt structure. Two that were found later, Cu on Mo₂C and Ag on Ti₂SnC, were missed by 0.1 and 0.2 J/m². The second was calculated to wet fully, so its value is just twice silver's surface energy. The other structures are unchecked, as are films of Sb, Bi and compounds.", "properties": {"work of adhesion": {"bar": "missed, with an error in a change of 1.30 J/m² where at most 0.45 was allowed, on 4 independent changes where 8 were needed", "least_change_taken_as_resolved": "1.5 J/m²"}}}, "caution": "Some of these results are doubtful; see the notes after them.", "work_of_adhesion_J_per_m2": 1.19, "work_to_part_J_per_m2": 2.44, "work_to_part_before_sides_relax_J_per_m2": 3.22, "work_to_part_by_PET_MAD_J_per_m2": null, "given_back_as_sides_relax_J_per_m2": null, "contact_angle_degrees": 0, "metal_surface_energy_J_per_m2": 0.59, "ceramic_surface_energy_mean_of_both_faces_J_per_m2": 3.9, "first_layer_above_highest_ceramic_atom_angstrom": 2.27, "first_layer_to_nearest_ceramic_atom": {"Sn–C": {"least_angstrom": 2.16, "mean_angstrom": 2.96, "film_atoms": 10, "film_atoms_near_the_least": 5, "near_means_within_angstrom": 0.35}, "Sn–Hf": {"least_angstrom": 2.97, "mean_angstrom": 3.12, "film_atoms": 10, "film_atoms_near_the_least": 10, "near_means_within_angstrom": 0.35}}, "in_the_top_angstrom_of_a_cell_of_the_bare_face": "1 C and 1 Hf, for the reconstruction under the film", "area_angstrom2": 91.0, "film_principal_strains": [0.0168, -0.0335], "angle_as_laid_between_film_shortest_in_plane_bond_and_face_shortest_repeat_degrees": 38.9, "k_mesh": [5, 2, 1], "structure_relaxed_by_PET_MAD": {"cell_angstrom": [[3.274, 4.63, 0.0], [-13.096, 9.26, 0.0], [0.0, 0.0, 28.961]], "elements": ["C", "C", "C", "C", "C", "C", "Hf", "Hf", "Hf", "Hf", "Hf", "Hf", "C", "C", "C", "C", "C", "C", "Hf", "Hf", "Hf", "Hf", "Hf", "Hf", "C", "C", "C", "C", "C", "C", "Hf", "Hf", "Hf", "Hf", "Hf", "Hf", "C", "C", "C", "C", "C", "C", "Hf", "Hf", "Hf", "Hf", "Hf", "Hf", "C", "C", "C", "C", "C", "C", "Hf", "Hf", "Hf", "Hf", "Hf", "Hf", "Sn", "Sn", "Sn", "Sn", "Sn", "Sn", "Sn", "Sn", "Sn", "Sn", "Sn", "Sn", "Sn", "Sn", "Sn", "Sn", "Sn", "Sn", "Sn", "Sn", "Sn", "Sn", "Sn", "Sn", "Sn", "Sn", "Sn", "Sn", "Sn", "Sn", "Sn", "Sn", "Sn", "Sn", "Sn", "Sn", "Sn", "Sn", "Sn", "Sn"], "positions_angstrom": [[-9.822, 11.575, 5.5], [-6.548, 6.945, 5.5], [-6.548, 11.575, 5.5], [-3.274, 6.945, 5.5], [0.0, 2.315, 5.5], [0.0, 6.945, 5.5], [-9.822, 9.261, 5.58], [-6.548, 4.631, 5.58], [-6.548, 9.261, 5.58], [-3.274, 4.631, 5.58], [-0.0, 0.001, 5.58], [-0.0, 4.631, 5.58], [-8.186, 9.261, 7.022], [-4.912, 4.631, 7.022], [-4.912, 9.261, 7.022], [-1.638, 4.631, 7.022], [-11.46, 9.261, 7.022], [1.637, 4.631, 7.022], [-8.185, 11.576, 7.056], [-4.911, 6.946, 7.056], [-8.185, 6.946, 7.056], [-1.637, 6.946, 7.056], [1.637, 2.316, 7.056], [-1.637, 2.316, 7.056], [-9.822, 11.576, 8.716], [-6.548, 6.945, 8.716], [-9.822, 6.945, 8.716], [-3.274, 6.945, 8.716], [-0.0, 2.315, 8.716], [-3.274, 2.315, 8.716], [-9.822, 9.26, 8.716], [-6.548, 4.63, 8.716], [-6.548, 9.26, 8.716], [-3.274, 4.63, 8.716], [0.0, 0.0, 8.716], [0.0, 4.63, 8.716], [-8.161, 9.268, 10.41], [-4.932, 4.626, 10.389], [-4.906, 9.254, 10.407], [-1.647, 4.62, 10.402], [-11.453, 9.267, 10.42], [1.628, 4.629, 10.426], [-8.164, 11.588, 10.392], [-4.917, 6.942, 10.333], [-8.167, 6.948, 10.315], [-1.654, 6.932, 10.323], [1.633, 2.325, 10.378], [-1.661, 2.306, 10.401], [-9.817, 11.591, 11.923], [-6.547, 6.951, 11.984], [-6.547, 11.581, 11.905], [-3.276, 6.939, 11.974], [0.001, 2.304, 11.94], [-0.012, 6.923, 11.918], [-9.804, 9.295, 11.89], [-6.55, 4.604, 11.911], [-6.533, 9.291, 11.911], [-3.294, 4.599, 11.879], [-0.004, 0.014, 11.894], [-0.036, 4.627, 11.924], [3.382, 6.832, 14.128], [1.227, 8.903, 14.542], [-1.644, 11.268, 13.559], [-5.051, 11.665, 13.473], [-7.748, 13.659, 14.674], [1.216, 4.952, 14.777], [-1.509, 7.078, 13.561], [-4.342, 9.173, 14.843], [-7.659, 9.628, 14.84], [-9.868, 11.704, 14.096], [2.613, 4.056, 17.43], [0.073, 6.011, 17.567], [-2.529, 7.796, 17.557], [-5.226, 9.656, 17.592], [-7.846, 11.434, 17.567], [3.336, 7.038, 17.662], [0.825, 8.962, 17.429], [-1.853, 10.785, 17.592], [-4.516, 12.616, 17.451], [-7.211, 14.422, 17.512], [2.886, 7.4, 20.527], [0.267, 9.252, 20.527], [-2.352, 11.104, 20.527], [-4.972, 12.956, 20.527], [-7.591, 14.808, 20.527], [0.594, 5.548, 20.527], [-2.025, 7.4, 20.527], [-4.644, 9.252, 20.527], [-7.263, 11.104, 20.527], [-9.883, 12.956, 20.527], [2.559, 4.158, 23.461], [-0.06, 6.01, 23.461], [-2.68, 7.863, 23.461], [-5.299, 9.715, 23.461], [-7.918, 11.567, 23.461], [3.541, 6.937, 23.461], [0.922, 8.789, 23.461], [-1.698, 10.641, 23.461], [-4.317, 12.493, 23.461], [-6.936, 14.345, 23.461]]}, "structure_relaxed_by_DFT": {"cell_angstrom": [[3.274, 4.63, 0.0], [-13.096, 9.26, 0.0], [0.0, 0.0, 28.961]], "elements": ["C", "C", "C", "C", "C", "C", "Hf", "Hf", "Hf", "Hf", "Hf", "Hf", "C", "C", "C", "C", "C", "C", "Hf", "Hf", "Hf", "Hf", "Hf", "Hf", "C", "C", "C", "C", "C", "C", "Hf", "Hf", "Hf", "Hf", "Hf", "Hf", "C", "C", "C", "C", "C", "C", "Hf", "Hf", "Hf", "Hf", "Hf", "Hf", "C", "C", "C", "C", "C", "C", "Hf", "Hf", "Hf", "Hf", "Hf", "Hf", "Sn", "Sn", "Sn", "Sn", "Sn", "Sn", "Sn", "Sn", "Sn", "Sn", "Sn", "Sn", "Sn", "Sn", "Sn", "Sn", "Sn", "Sn", "Sn", "Sn", "Sn", "Sn", "Sn", "Sn", "Sn", "Sn", "Sn", "Sn", "Sn", "Sn", "Sn", "Sn", "Sn", "Sn", "Sn", "Sn", "Sn", "Sn", "Sn", "Sn"], "positions_angstrom": [[-9.822, 11.575, 5.5], [-6.548, 6.945, 5.5], [-6.548, 11.575, 5.5], [-3.274, 6.945, 5.5], [0.0, 2.315, 5.5], [0.0, 6.945, 5.5], [-9.822, 9.261, 5.58], [-6.548, 4.631, 5.58], [-6.548, 9.261, 5.58], [-3.274, 4.631, 5.58], [-0.0, 0.001, 5.58], [-0.0, 4.631, 5.58], [-8.186, 9.261, 7.022], [-4.912, 4.631, 7.022], [-4.912, 9.261, 7.022], [-1.638, 4.631, 7.022], [-11.46, 9.261, 7.022], [1.637, 4.631, 7.022], [-8.185, 11.576, 7.056], [-4.911, 6.946, 7.056], [-8.185, 6.946, 7.056], [-1.637, 6.946, 7.056], [1.637, 2.316, 7.056], [-1.637, 2.316, 7.056], [-9.822, 11.576, 8.716], [-6.548, 6.945, 8.716], [-9.822, 6.945, 8.716], [-3.274, 6.945, 8.716], [0.0, 2.315, 8.716], [-3.274, 2.315, 8.716], [-9.822, 9.26, 8.716], [-6.548, 4.63, 8.716], [-6.548, 9.26, 8.716], [-3.274, 4.63, 8.716], [0.0, 0.0, 8.716], [0.0, 4.63, 8.716], [-8.163, 9.262, 10.405], [-4.928, 4.63, 10.383], [-4.905, 9.257, 10.398], [-1.64, 4.627, 10.4], [-11.454, 9.264, 10.406], [1.636, 4.633, 10.413], [-8.168, 11.583, 10.367], [-4.912, 6.948, 10.32], [-8.177, 6.945, 10.317], [-1.642, 6.932, 10.321], [1.639, 2.324, 10.352], [-1.651, 2.312, 10.38], [-9.826, 11.595, 11.909], [-6.547, 6.954, 11.996], [-6.549, 11.576, 11.902], [-3.271, 6.945, 11.97], [0.016, 2.308, 11.938], [-0.007, 6.919, 11.905], [-9.815, 9.272, 11.886], [-6.545, 4.608, 11.901], [-6.545, 9.275, 11.905], [-3.278, 4.611, 11.87], [0.004, 0.016, 11.893], [-0.005, 4.634, 11.921], [3.386, 6.915, 14.127], [1.197, 8.986, 14.572], [-1.632, 11.31, 13.555], [-5.068, 11.597, 13.499], [-7.769, 13.766, 14.665], [1.226, 5.03, 14.814], [-1.481, 7.119, 13.557], [-4.072, 9.153, 14.969], [-7.597, 9.575, 14.879], [-9.764, 11.687, 14.065], [2.599, 4.03, 17.352], [0.042, 6.025, 17.468], [-2.542, 7.752, 17.411], [-5.369, 9.636, 17.566], [-7.918, 11.41, 17.497], [3.338, 7.007, 17.554], [0.79, 8.97, 17.414], [-1.88, 10.75, 17.476], [-4.552, 12.531, 17.394], [-7.205, 14.345, 17.453], [2.85, 7.395, 20.44], [0.231, 9.247, 20.44], [-2.388, 11.099, 20.44], [-5.008, 12.951, 20.44], [-7.627, 14.803, 20.44], [0.558, 5.543, 20.44], [-2.061, 7.395, 20.44], [-4.68, 9.247, 20.44], [-7.3, 11.099, 20.44], [-9.919, 12.951, 20.44], [2.523, 4.154, 23.374], [-0.097, 6.006, 23.374], [-2.716, 7.858, 23.374], [-5.335, 9.71, 23.374], [-7.954, 11.562, 23.374], [3.505, 6.932, 23.374], [0.886, 8.784, 23.374], [-1.734, 10.636, 23.374], [-4.353, 12.488, 23.374], [-6.972, 14.34, 23.374]]}, "work_of_adhesion_is_capped": "The calculated work to part is larger than the metal's own work of cohesion, so the work of adhesion is the latter. The work to part is the interface's, and a margin of under about 0.1 J/m² doesn't settle which would break first.", "notes_on_the_results": {"warnings": ["The first layer's atoms have moved sideways against one another by 0.7 Å in rms, so that layer has turned or rearranged under the rest of the film, and the results are for that structure.", "The first layer has been pulled out of shape. For 3 of its 10 Sn, the nearest atom of the film's other layers is 3.97 to 4.05 Å away, against 3.04 Å as it was laid. Parting the film just behind that layer wasn't calculated.", "The film lies on a reconstruction that, when bare, is 0.20 J/m² above the other. The work to part assumes that the face has time to rebuild as it's bared, and would be 2.64 J/m² if it hadn't. A film that is laid cold may stay on the lower reconstruction, where it takes 1.92 J/m² to part.", "The lowest reconstruction that was found lies 0.06 J/m² below the bare slab to which the work to part is counted, but doesn't fit this cell. So the work may be up to that much too high. The searches were short, so there may be lower ones."], "why_null": "work_to_part_by_PET_MAD_J_per_m2 and given_back_as_sides_relax_J_per_m2 weren't calculated for the slabs that give the work to part."}, "run_times": ["search of a film's placings with PET-MAD (100 atoms): 43 s on 16 vCPUs (Intel Xeon).", "r²SCAN+rVV10 relaxation of a slab, 5 runs (40 to 100 atoms): 35 to 709 s each on 16 vCPUs (AMD EPYC, Intel Xeon).", "r²SCAN+rVV10 single point of a bare slab, 2 runs (60 atoms): 31 to 50 s each on 16 vCPUs (AMD EPYC).", "r²SCAN+rVV10 single point of a bare film in the DFT code, 2 runs (40 atoms): 18 to 24 s each on 16 vCPUs (AMD EPYC).", "r²SCAN+rVV10 single point of a joined cell, 2 runs (100 atoms): 119 to 139 s each on 16 vCPUs (Intel Xeon).", "search of a film's placings with PET-MAD (100 atoms): 84 s on 16 vCPUs (AMD EPYC).", "r²SCAN+rVV10 relaxation of a joined cell (100 atoms): 461 s on 16 vCPUs (AMD EPYC).", "r²SCAN+rVV10 relaxation of a bare slab, 2 runs (60 atoms): 43 to 631 s each on 16 vCPUs (AMD EPYC).", "r²SCAN+rVV10 relaxation of a bare film in the DFT code, 2 runs (40 atoms): 66 to 204 s each on 16 vCPUs (Intel Xeon)."]}